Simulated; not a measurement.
{"material": "amorphous Ba₀.₈Nb₀.₂O₁.₃ on Si", "family": "amorphous insulators on silicon, germanium and other cubic channels", "design": {"channel": "Si", "host": "Ba", "guest": "Nb", "share": 0.2, "nitrogen": 0}, "what": "one periodic stack of amorphous Ba₀.₈Nb₀.₂O₁.₃ and Si(001), with two interfaces", "formula": "Ba32Nb8O68Si88", "method": "A stack is periodic, with two abrupt interfaces on Si(001), and has no native oxide, interlayer, hydrogen or fixed charge. The insulator has just enough extra anions to take the electrons of the faces' cut bonds. The insulator was melted and quenched between the faces by the learned potential PET-MAD, with every mass set to 25 u, under restraints that keep the channel whole, its back bonds free of anions, the anions apart and the film unpolarised. Then r²SCAN relaxed it for up to about eight steps at one k-point, with the channel's inner planes held, and lined up the two sides by the potentials at their atoms. The insulator's edges are medians over 6 cells of the glass alone, which PET-MAD quenched and r²SCAN relaxed. They are from PBE0 with 1/ε∞ of exact exchange, in one snapshot of PET-MAD's zero-point and 300 K vibrations. The channel's edges are HSE06's at r²SCAN's lattice, with the valence edge raised as spin–orbit coupling raises r²SCAN's. The code is our DFT code, but for the channel's lattice and spin–orbit shift and the glass's ε∞, which are VASP's.", "check_against_measurements": {"summary": "This method failed its check, against internal photoemission from one group on 12 channels and photoemission from seven groups on silicon. Between channels, a change in the insulator's conduction edge over the channel's valence edge was 0.68 eV off (root mean square), where 0.5 was allowed and predicting no change gives 0.70. A change of insulator was 0.69 eV off for electrons, against 0.64, and 0.87 for holes, against 0.92. Without silica, both were about twice as far off as predicting no change. Against internal photoemission, the conduction edges of insulators other than silica lay 0.5 eV too low on silicon, on average, and 0.5 eV too high on germanium. Barriers for holes were 0.7 eV too high on average, and Al₂O₃'s and HfO₂'s on silicon 0.9 to 2.3 eV too high. Nine of the alloy channels weren't compared, SiGe among them. The channel's gap, which the barrier for electrons subtracts, is unchecked, as are the density, the permittivity and the bonds.", "properties": {}}, "caveats": ["The potential feels no long-range field, and it sets where the ions near the interface end up, and so the interface's dipole. Melting eight pairs again in r²SCAN moved their mean barriers by up to 0.7 eV, and the standard errors leave that out.", "A stack has a gap if r²SCAN gives it over 0.3 eV at its one k-point. The others are averaged in, and the mean is unsound if they are the majority.", "By our own rule, a cell is partly crystallised if its cations' strongest Bragg peak is over half a perfect crystal's. Glassy ones have 0.15 to 0.4 of it, and some lie between.", "The hybrid's gaps of these glasses can miss those of real films by about 2 eV either way. Silica's is 9.9 eV against a measured 8.9 (Afanas'ev and Stesmans, 2000)."], "this_stack": {"electron_barrier_ev": 0.855, "hole_barrier_ev": 2.642, "r2scan_gap_at_one_k_point_ev": 1.107}, "mean_of_all_stacks": {"electron_barrier_ev": 1.094, "hole_barrier_ev": 2.401, "percent_with_a_gap": 80.0}, "partly_crystallised": false, "strongest_bragg_peak_of_the_cations": 0.173, "mean_atom_of_the_channel_faces": {"bonds_to_insulator_anions": 2.0, "bonds_to_insulator_cations": 0.0, "bonds_along_the_face": 0.0, "share_with_under_four_bonds": 0.0}, "largest_force_left_ev_angstrom": 0.11, "quench_ps": 13.8, "structure_from_learned_potential": {"lattice_angstrom": [[10.88, 0.0, 0.0], [0.0, 10.88, 0.0], [0.0, 0.0, 35.743]], "sites_fractional": [["Si", 0.9816, 0.9815, 0.3786], ["Si", 0.2704, 0.2736, 0.3823], ["Si", 0.0133, 0.5239, 0.3836], ["Si", 0.2215, 0.7336, 0.3831], ["Si", 0.5175, 0.0229, 0.3819], ["Si", 0.7339, 0.2309, 0.3789], ["Si", 0.4843, 0.4756, 0.3805], ["Si", 0.7702, 0.7709, 0.38], ["Si", 0.1231, 0.3793, 0.3453], ["Si", 0.3717, 0.1261, 0.344], ["Si", 0.1238, 0.8727, 0.3418], ["Si", 0.3716, 0.6252, 0.3456], ["Si", 0.6257, 0.3738, 0.3419], ["Si", 0.8754, 0.1246, 0.3414], ["Si", 0.6215, 0.876, 0.3439], ["Si", 0.8751, 0.6259, 0.3427], ["Si", 0.0021, 0.2527, 0.3054], ["Si", 0.2499, 0.9999, 0.3051], ["Si", 0.9993, 0.7488, 0.3037], ["Si", 0.2494, 0.5008, 0.3054], ["Si", 0.4987, 0.2484, 0.3044], ["Si", 0.7481, 0.9986, 0.3043], ["Si", 0.4972, 0.7487, 0.3061], ["Si", 0.7504, 0.5006, 0.3048], ["Si", 0.125, 0.125, 0.2663], ["Si", 0.375, 0.375, 0.2663], ["Si", 0.125, 0.625, 0.2663], ["Si", 0.375, 0.875, 0.2663], ["Si", 0.625, 0.125, 0.2663], ["Si", 0.875, 0.375, 0.2663], ["Si", 0.625, 0.625, 0.2663], ["Si", 0.875, 0.875, 0.2663], ["Si", 0.0, 0.0, 0.2283], ["Si", 0.25, 0.25, 0.2283], ["Si", 0.0, 0.5, 0.2283], ["Si", 0.25, 0.75, 0.2283], ["Si", 0.5, 0.0, 0.2283], ["Si", 0.75, 0.25, 0.2283], ["Si", 0.5, 0.5, 0.2283], ["Si", 0.75, 0.75, 0.2283], ["Si", 0.125, 0.375, 0.1902], ["Si", 0.375, 0.125, 0.1902], ["Si", 0.125, 0.875, 0.1902], ["Si", 0.375, 0.625, 0.1902], ["Si", 0.625, 0.375, 0.1902], ["Si", 0.875, 0.125, 0.1902], ["Si", 0.625, 0.875, 0.1902], ["Si", 0.875, 0.625, 0.1902], ["Si", 0.0, 0.25, 0.1522], ["Si", 0.25, 0.0, 0.1522], ["Si", 0.0, 0.75, 0.1522], ["Si", 0.25, 0.5, 0.1522], ["Si", 0.5, 0.25, 0.1522], ["Si", 0.75, 0.0, 0.1522], ["Si", 0.5, 0.75, 0.1522], ["Si", 0.75, 0.5, 0.1522], ["Si", 0.125, 0.125, 0.1141], ["Si", 0.375, 0.375, 0.1141], ["Si", 0.125, 0.625, 0.1141], ["Si", 0.375, 0.875, 0.1141], ["Si", 0.625, 0.125, 0.1141], ["Si", 0.875, 0.375, 0.1141], ["Si", 0.625, 0.625, 0.1141], ["Si", 0.875, 0.875, 0.1141], ["Si", 0.9974, 0.0013, 0.0764], ["Si", 0.2504, 0.2498, 0.0762], ["Si", 0.9986, 0.5013, 0.0755], ["Si", 0.2488, 0.7505, 0.0753], ["Si", 0.5006, 0.9994, 0.0757], ["Si", 0.7505, 0.2493, 0.0752], ["Si", 0.4995, 0.5014, 0.076], ["Si", 0.7502, 0.7492, 0.0767], ["Si", 0.1227, 0.3746, 0.0382], ["Si", 0.3768, 0.1243, 0.0378], ["Si", 0.1196, 0.8749, 0.0383], ["Si", 0.374, 0.6264, 0.0368], ["Si", 0.627, 0.3773, 0.038], ["Si", 0.8709, 0.1205, 0.0368], ["Si", 0.628, 0.8751, 0.0386], ["Si", 0.8715, 0.6241, 0.0375], ["Si", 0.0154, 0.2297, 0.0012], ["Si", 0.227, 0.0201, 0.0021], ["Si", 0.9751, 0.7688, 0.0001], ["Si", 0.2692, 0.4758, 0.0006], ["Si", 0.486, 0.2697, 0.0013], ["Si", 0.7661, 0.9759, 0.9975], ["Si", 0.5225, 0.7349, 0.0006], ["Si", 0.7283, 0.519, 0.9983], ["O", 0.1227, 0.1133, 0.5108], ["O", 0.307, 0.1798, 0.8913], ["Ba", 0.9473, 0.2802, 0.6219], ["Ba", 0.4985, 0.9292, 0.6302], ["O", 0.5743, 0.0415, 0.693], ["Ba", 0.6804, 0.7055, 0.9162], ["O", 0.5322, 0.2335, 0.9599], ["Nb", 0.0832, 0.1628, 0.7552], ["O", 0.2548, 0.1542, 0.7287], ["O", 0.1224, 0.0276, 0.7843], ["O", 0.4097, 0.4151, 0.8277], ["Ba", 0.9363, 0.3658, 0.8187], ["O", 0.5985, 0.7644, 0.5919], ["O", 0.9603, 0.4762, 0.4228], ["O", 0.4791, 0.9864, 0.4244], ["O", 0.7099, 0.8761, 0.8115], ["O", 0.2261, 0.2293, 0.4232], ["O", 0.7546, 0.2322, 0.6507], ["O", 0.4841, 0.7885, 0.9601], ["Ba", 0.3958, 0.3717, 0.9148], ["O", 0.835, 0.6551, 0.4993], ["O", 0.6251, 0.628, 0.9889], ["O", 0.6626, 0.0565, 0.8689], ["O", 0.2648, 0.793, 0.4221], ["O", 0.972, 0.2726, 0.9602], ["Ba", 0.951, 0.7701, 0.4577], ["O", 0.5456, 0.5826, 0.8716], ["Ba", 0.0862, 0.8759, 0.6272], ["Ba", 0.4173, 0.9687, 0.7348], ["Ba", 0.7404, 0.493, 0.4599], ["O", 0.0002, 0.7709, 0.8137], ["O", 0.5998, 0.3304, 0.8753], ["O", 0.8889, 0.1893, 0.5541], ["Ba", 0.7999, 0.7534, 0.56], ["O", 0.7734, 0.4797, 0.9571], ["O", 0.2321, 0.6711, 0.614], ["O", 0.9821, 0.9291, 0.5639], ["Ba", 0.481, 0.0217, 0.9305], ["Ba", 0.0912, 0.799, 0.7418], ["O", 0.349, 0.7163, 0.7469], ["O", 0.9616, 0.6189, 0.7396], ["Nb", 0.0195, 0.7412, 0.8641], ["Ba", 0.7855, 0.6645, 0.7846], ["O", 0.0646, 0.4911, 0.6603], ["Ba", 0.3197, 0.1983, 0.822], ["Ba", 0.4373, 0.6217, 0.5664], ["O", 0.1123, 0.6345, 0.3947], ["O", 0.6269, 0.6894, 0.7195], ["Ba", 0.2496, 0.012, 0.4486], ["Nb", 0.2011, 0.1329, 0.6739], ["Ba", 0.2036, 0.4361, 0.7149], ["Nb", 0.5756, 0.4493, 0.8398], ["Nb", 0.101, 0.5617, 0.6139], ["Nb", 0.5832, 0.9501, 0.8376], ["Ba", 0.1024, 0.1085, 0.9145], ["Ba", 0.4257, 0.4006, 0.4843], ["Ba", 0.8076, 0.0616, 0.698], ["O", 0.0418, 0.1726, 0.7005], ["Ba", 0.9978, 0.4953, 0.9348], ["O", 0.2681, 0.9713, 0.9614], ["Ba", 0.4978, 0.735, 0.4425], ["O", 0.229, 0.5139, 0.9586], ["O", 0.6198, 0.2829, 0.4943], ["O", 0.4967, 0.8447, 0.8696], ["O", 0.9446, 0.2154, 0.869], ["O", 0.9603, 0.6592, 0.6084], ["O", 0.5393, 0.5166, 0.42], ["O", 0.0372, 0.0289, 0.4177], ["O", 0.0318, 0.7086, 0.963], ["O", 0.3764, 0.372, 0.9925], ["O", 0.9518, 0.8575, 0.6865], ["Ba", 0.362, 0.6762, 0.8307], ["O", 0.7863, 0.2651, 0.4198], ["O", 0.1239, 0.1269, 0.9919], ["O", 0.2754, 0.9768, 0.6719], ["O", 0.4793, 0.1358, 0.6026], ["O", 0.9151, 0.1692, 0.7694], ["O", 0.8908, 0.64, 0.8795], ["O", 0.6264, 0.127, 0.389], ["O", 0.1166, 0.4317, 0.5818], ["O", 0.8754, 0.8781, 0.3903], ["O", 0.5378, 0.5946, 0.7896], ["Nb", 0.4899, 0.6158, 0.74], ["O", 0.8697, 0.8693, 0.9872], ["Ba", 0.283, 0.242, 0.5796], ["Ba", 0.005, 0.2509, 0.4459], ["O", 0.4702, 0.0223, 0.8053], ["O", 0.7252, 0.4514, 0.8136], ["O", 0.7337, 0.7201, 0.4207], ["O", 0.4778, 0.6138, 0.498], ["Ba", 0.6754, 0.0999, 0.4629], ["Ba", 0.8521, 0.6505, 0.6796], ["Ba", 0.2535, 0.7465, 0.9413], ["O", 0.4425, 0.4728, 0.7165], ["O", 0.4407, 0.3876, 0.5575], ["O", 0.8779, 0.0041, 0.4916], ["O", 0.7089, 0.0218, 0.9589], ["Ba", 0.9033, 0.0221, 0.8283], ["O", 0.1098, 0.1123, 0.6289], ["Nb", 0.9718, 0.061, 0.5315], ["O", 0.1676, 0.6598, 0.8757], ["Ba", 0.632, 0.2604, 0.566], ["Ba", 0.7583, 0.2289, 0.921], ["Ba", 0.5349, 0.2555, 0.6672], ["O", 0.3786, 0.3737, 0.3918], ["O", 0.1323, 0.3073, 0.7788], ["O", 0.0198, 0.8955, 0.8854], ["O", 0.2836, 0.273, 0.6591]]}, "structure_after_r2scan": {"lattice_angstrom": [[10.88, 0.0, 0.0], [0.0, 10.88, 0.0], [0.0, 0.0, 35.743]], "sites_fractional": [["Si", 0.9796, 0.9829, 0.3783], ["Si", 0.2724, 0.2749, 0.3814], ["Si", 0.0156, 0.5278, 0.3822], ["Si", 0.224, 0.736, 0.3807], ["Si", 0.5181, 0.0271, 0.3813], ["Si", 0.7357, 0.2323, 0.3784], ["Si", 0.4821, 0.4807, 0.3801], ["Si", 0.7706, 0.7712, 0.3787], ["Si", 0.1231, 0.3793, 0.345], ["Si", 0.3728, 0.128, 0.3434], ["Si", 0.1229, 0.8758, 0.3414], ["Si", 0.3721, 0.6268, 0.3441], ["Si", 0.6266, 0.3777, 0.3426], ["Si", 0.8756, 0.126, 0.3409], ["Si", 0.6203, 0.8772, 0.3439], ["Si", 0.8759, 0.6277, 0.3418], ["Si", 0.0026, 0.2531, 0.3049], ["Si", 0.2506, 0.001, 0.3047], ["Si", 0.0003, 0.7502, 0.3032], ["Si", 0.2494, 0.5005, 0.305], ["Si", 0.501, 0.2506, 0.3045], ["Si", 0.7479, 0.9989, 0.3042], ["Si", 0.4982, 0.7498, 0.3053], ["Si", 0.751, 0.5012, 0.3044], ["Si", 0.125, 0.125, 0.2663], ["Si", 0.375, 0.375, 0.2663], ["Si", 0.125, 0.625, 0.2663], ["Si", 0.375, 0.875, 0.2663], ["Si", 0.625, 0.125, 0.2663], ["Si", 0.875, 0.375, 0.2663], ["Si", 0.625, 0.625, 0.2663], ["Si", 0.875, 0.875, 0.2663], ["Si", 0.0, 0.0, 0.2283], ["Si", 0.25, 0.25, 0.2283], ["Si", 0.0, 0.5, 0.2283], ["Si", 0.25, 0.75, 0.2283], ["Si", 0.5, 0.0, 0.2283], ["Si", 0.75, 0.25, 0.2283], ["Si", 0.5, 0.5, 0.2283], ["Si", 0.75, 0.75, 0.2283], ["Si", 0.125, 0.375, 0.1902], ["Si", 0.375, 0.125, 0.1902], ["Si", 0.125, 0.875, 0.1902], ["Si", 0.375, 0.625, 0.1902], ["Si", 0.625, 0.375, 0.1902], ["Si", 0.875, 0.125, 0.1902], ["Si", 0.625, 0.875, 0.1902], ["Si", 0.875, 0.625, 0.1902], ["Si", 0.0, 0.25, 0.1522], ["Si", 0.25, 0.0, 0.1522], ["Si", 0.0, 0.75, 0.1522], ["Si", 0.25, 0.5, 0.1522], ["Si", 0.5, 0.25, 0.1522], ["Si", 0.75, 0.0, 0.1522], ["Si", 0.5, 0.75, 0.1522], ["Si", 0.75, 0.5, 0.1522], ["Si", 0.125, 0.125, 0.1141], ["Si", 0.375, 0.375, 0.1141], ["Si", 0.125, 0.625, 0.1141], ["Si", 0.375, 0.875, 0.1141], ["Si", 0.625, 0.125, 0.1141], ["Si", 0.875, 0.375, 0.1141], ["Si", 0.625, 0.625, 0.1141], ["Si", 0.875, 0.875, 0.1141], ["Si", 0.999, 0.9993, 0.076], ["Si", 0.2516, 0.2487, 0.0761], ["Si", 0.0007, 0.4995, 0.076], ["Si", 0.2499, 0.7493, 0.0751], ["Si", 0.5018, 0.9978, 0.0759], ["Si", 0.7525, 0.2471, 0.0754], ["Si", 0.5013, 0.5001, 0.0758], ["Si", 0.7499, 0.7496, 0.0769], ["Si", 0.1239, 0.3735, 0.038], ["Si", 0.3787, 0.1223, 0.0381], ["Si", 0.1217, 0.8726, 0.0374], ["Si", 0.3754, 0.625, 0.0365], ["Si", 0.6298, 0.3747, 0.0381], ["Si", 0.8716, 0.118, 0.0362], ["Si", 0.6269, 0.8732, 0.0379], ["Si", 0.8737, 0.6238, 0.0391], ["Si", 0.0188, 0.2264, 0.0015], ["Si", 0.2306, 0.019, 0.0018], ["Si", 0.9752, 0.7641, 0.0002], ["Si", 0.2728, 0.4726, 0.0007], ["Si", 0.4887, 0.2664, 0.0017], ["Si", 0.7669, 0.9716, 0.9971], ["Si", 0.5245, 0.7309, 0.9995], ["Si", 0.7344, 0.5185, 0.0001], ["O", 0.0944, 0.1049, 0.5031], ["O", 0.3147, 0.1961, 0.8898], ["Ba", 0.9432, 0.2907, 0.6128], ["Ba", 0.5083, 0.9665, 0.6274], ["O", 0.5867, 0.0714, 0.6903], ["Ba", 0.723, 0.7109, 0.9225], ["O", 0.537, 0.2298, 0.9604], ["Nb", 0.0895, 0.1823, 0.7586], ["O", 0.2575, 0.1558, 0.7314], ["O", 0.1235, 0.0468, 0.7886], ["O", 0.431, 0.4462, 0.8405], ["Ba", 0.9427, 0.3827, 0.8235], ["O", 0.5877, 0.7981, 0.5868], ["O", 0.9616, 0.4845, 0.4221], ["O", 0.479, 0.9938, 0.4242], ["O", 0.7038, 0.8955, 0.8085], ["O", 0.2295, 0.2295, 0.4225], ["O", 0.7645, 0.2676, 0.65], ["O", 0.4887, 0.7817, 0.9582], ["Ba", 0.4108, 0.3802, 0.9159], ["O", 0.8275, 0.6489, 0.4993], ["O", 0.6288, 0.6242, 0.989], ["O", 0.6679, 0.0803, 0.8678], ["O", 0.2711, 0.7977, 0.4189], ["O", 0.9762, 0.2683, 0.9601], ["Ba", 0.945, 0.7609, 0.4565], ["O", 0.6002, 0.6442, 0.8634], ["Ba", 0.0871, 0.8994, 0.6289], ["Ba", 0.4345, 0.9906, 0.7332], ["Ba", 0.738, 0.4893, 0.4557], ["O", 0.9982, 0.784, 0.8133], ["O", 0.639, 0.3932, 0.8847], ["O", 0.8673, 0.2038, 0.543], ["Ba", 0.7898, 0.7772, 0.5552], ["O", 0.7885, 0.4845, 0.9592], ["O", 0.2174, 0.6889, 0.6121], ["O", 0.9724, 0.961, 0.5686], ["Ba", 0.4853, 0.0184, 0.9294], ["Ba", 0.1002, 0.8248, 0.7442], ["O", 0.3607, 0.7471, 0.7487], ["O", 0.9889, 0.628, 0.7367], ["Nb", 0.0264, 0.749, 0.8632], ["Ba", 0.7844, 0.6816, 0.7831], ["O", 0.0494, 0.5055, 0.6552], ["Ba", 0.3328, 0.2332, 0.8213], ["Ba", 0.4194, 0.6542, 0.5642], ["O", 0.117, 0.6358, 0.3933], ["O", 0.6326, 0.6951, 0.7182], ["Ba", 0.2457, 0.0105, 0.4471], ["Nb", 0.2056, 0.1553, 0.6765], ["Ba", 0.1695, 0.4699, 0.7154], ["Nb", 0.6013, 0.4867, 0.8436], ["Nb", 0.0839, 0.5837, 0.6101], ["Nb", 0.5847, 0.9859, 0.8337], ["Ba", 0.113, 0.1129, 0.9136], ["Ba", 0.4042, 0.4268, 0.4813], ["Ba", 0.8191, 0.099, 0.6984], ["O", 0.0505, 0.2057, 0.7045], ["Ba", 0.009, 0.4854, 0.9343], ["O", 0.2732, 0.9727, 0.9607], ["Ba", 0.5006, 0.7491, 0.4407], ["O", 0.2346, 0.511, 0.9582], ["O", 0.5994, 0.3016, 0.4914], ["O", 0.4733, 0.8943, 0.8616], ["O", 0.9536, 0.226, 0.8713], ["O", 0.9468, 0.6867, 0.607], ["O", 0.5312, 0.5253, 0.4202], ["O", 0.0324, 0.0323, 0.4177], ["O", 0.0267, 0.7016, 0.9624], ["O", 0.3796, 0.3687, 0.9923], ["O", 0.9585, 0.8814, 0.6896], ["Ba", 0.38, 0.7016, 0.8307], ["O", 0.7882, 0.2658, 0.4196], ["O", 0.1279, 0.1253, 0.9912], ["O", 0.2845, 0.002, 0.6701], ["O", 0.487, 0.1773, 0.6011], ["O", 0.9204, 0.1863, 0.7709], ["O", 0.9119, 0.6309, 0.8777], ["O", 0.6286, 0.1289, 0.3887], ["O", 0.0987, 0.4575, 0.5764], ["O", 0.8744, 0.8786, 0.3898], ["O", 0.5388, 0.5964, 0.7868], ["Nb", 0.4881, 0.6325, 0.7386], ["O", 0.8681, 0.8622, 0.9863], ["Ba", 0.2872, 0.2777, 0.5842], ["Ba", 0.0107, 0.2591, 0.444], ["O", 0.496, 0.0782, 0.7993], ["O", 0.734, 0.4644, 0.8107], ["O", 0.7354, 0.7161, 0.4191], ["O", 0.4384, 0.6428, 0.4963], ["Ba", 0.6654, 0.1122, 0.4637], ["Ba", 0.8586, 0.6715, 0.68], ["Ba", 0.2522, 0.7458, 0.9441], ["O", 0.4221, 0.4997, 0.7144], ["O", 0.4298, 0.4211, 0.556], ["O", 0.8461, 0.973, 0.4967], ["O", 0.7118, 0.0134, 0.9575], ["Ba", 0.9057, 0.0352, 0.8292], ["O", 0.1041, 0.1361, 0.6334], ["Nb", 0.9493, 0.0629, 0.5281], ["O", 0.1832, 0.6864, 0.8736], ["Ba", 0.6278, 0.3057, 0.5608], ["Ba", 0.7638, 0.2325, 0.9242], ["Ba", 0.5431, 0.2879, 0.6667], ["O", 0.3777, 0.3775, 0.3912], ["O", 0.1389, 0.3285, 0.7814], ["O", 0.0052, 0.8979, 0.8864], ["O", 0.2902, 0.2914, 0.661]]}, "definitions": "The barrier for holes is the channel's valence edge less the insulator's, and that for electrons is the insulator's conduction edge less the channel's. By our own rule, the glass's valence edge passes over one filled level for every 20 anions, which in oxides usually puts it 0.2 to 0.7 eV under the highest, and with nitrogen can put it further. Its conduction edge passes over up to as many empty levels that are spread over fewer than ten atoms.", "run_times": ["r²SCAN and HSE06 on the channel's crystal in our DFT code (8 atoms): 26 s on 16 vCPUs (Intel Xeon).", "melt, quench and vibrations of the glass with PET-MAD, 6 runs (92 atoms): 1,132 to 1,307 s each on 4 vCPUs (Intel Xeon).", "r²SCAN relaxation of the glass in our DFT code, 6 runs (92 atoms): 484 to 1,802 s each on 16 vCPUs (Intel Xeon).", "levels of the glass in our DFT code, once with HSE06 and twice with dielectric-dependent PBE0, 6 runs (92 atoms): 371 to 509 s each on 16 vCPUs (Intel Xeon).", "melt and quench of the insulator on the channel with PET-MAD, 10 runs (196 atoms): 357 to 986 s each on 16 vCPUs (AMD EPYC, Intel Xeon).", "r²SCAN relaxation of the stack in our DFT code, 10 runs (196 atoms): 131 to 305 s each on 16 vCPUs (Intel Xeon)."]}